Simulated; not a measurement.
{"material": "amorphous Fe₇₅P₁₅C₁₀", "nominal_atomic_percent": {"C": 10.0, "Fe": 75.0, "P": 15.0}, "how_its_cells_were_made": "The learned potential PET-OMat-S 1.0 cooled 4 melts of about 100 atoms (starting temperature 2200 to 2400 K) at 62 to 65 K/ps, with its pressure corrected to DFT's, to 45% of their starting temperature, and then to 300 K in a few ps. VASP, in r²SCAN at one k-point, with collinear spin from a ferromagnetic start, then relaxed each glass's atoms and volume at 0 K. So fast a quench leaves more disorder than a real glass has, and the composition may really crystallise or unmix.", "cell": "Number 3 of 4. One cell's values scatter about the glass's.", "atoms_in_the_cell": {"C": 10, "Fe": 73, "P": 14}, "structure": {"method": "A learned potential's quench, relaxed in r²SCAN by VASP.", "cubic_cell_side_angstrom": 10.281, "positions_angstrom": {"C": [[10.08, 10.07, 3.34], [7.79, 2.44, 6.35], [2.49, 0.23, 1.7], [9.57, 7.65, 9.05], [2.7, 3.5, 1.29], [6.61, 0.43, 1.43], [2.65, 6.52, 5.22], [6.05, 5.32, 10.23], [0.16, 5.3, 0.94], [4.4, 4.17, 4.49]], "Fe": [[0.84, 6.55, 8.71], [5.98, 9.7, 7.15], [3.45, 2.99, 9.84], [3.05, 8.19, 4.1], [0.63, 4.29, 7.13], [1.1, 7.39, 5.97], [10.26, 4.3, 4.46], [2.97, 7.11, 9.72], [5.27, 1.55, 8.67], [10.14, 0.85, 9.47], [6.45, 3.56, 7.52], [3.65, 0.4, 0.15], [2.02, 0.32, 3.61], [6.95, 5.29, 1.69], [2.15, 5.37, 0.8], [1.87, 2.03, 6.02], [8.98, 6.14, 10.1], [2.96, 6.02, 7.17], [9.15, 6.47, 7.25], [7.86, 3.01, 2.01], [4.66, 4.45, 1.09], [3.97, 2.36, 4.71], [8.35, 0.44, 2.43], [0.76, 8.38, 3.73], [8.11, 0.41, 6.55], [7.04, 6.64, 3.85], [3.89, 3.33, 7.18], [8.92, 8.97, 0.12], [7.81, 1.38, 0.16], [4.02, 8.01, 6.3], [1.74, 6.19, 3.38], [4.51, 5.1, 9.06], [0.46, 9.94, 1.57], [8.5, 2.3, 8.21], [7.81, 2.08, 4.36], [5.7, 3.59, 3.07], [10.15, 1.75, 3.39], [10.08, 10.21, 5.22], [4.32, 9.8, 2.42], [1.43, 9.22, 9.74], [3.81, 9.56, 8.39], [6.46, 7.23, 0.12], [2.09, 9.84, 6.05], [6.9, 5.79, 8.43], [4.42, 6.06, 4.66], [8.81, 8.5, 3.25], [0.25, 3.88, 9.81], [9.36, 5.74, 2.54], [7.73, 8.17, 8.31], [3.21, 4.32, 2.99], [8.61, 8.34, 5.79], [5.96, 1.65, 5.93], [6.55, 8.88, 2.13], [2.28, 1.38, 8.49], [1.64, 1.72, 0.72], [6.13, 4.39, 5.31], [6.52, 7.26, 6.17], [2.37, 4.55, 5.32], [6.99, 9.72, 4.57], [2.48, 8.41, 1.73], [8.42, 4.45, 6.17], [5.15, 7.57, 8.43], [0.44, 7.35, 1.08], [3.53, 1.97, 2.24], [10.18, 8.98, 7.75], [6.1, 9.82, 9.96], [0.79, 3.81, 2.05], [9.64, 2.35, 5.88], [5.93, 1.14, 3.2], [6.96, 3.62, 9.93], [4.42, 6.75, 2.24], [5.51, 1.95, 0.86], [4.48, 10.08, 4.96]], "P": [[9.66, 6.62, 4.65], [8.09, 7.28, 1.57], [5.16, 5.6, 6.96], [7.89, 4.43, 3.78], [5.34, 8.12, 4.08], [3.91, 1.0, 6.8], [2.16, 8.18, 7.8], [4.53, 8.43, 0.43], [0.29, 0.98, 7.29], [7.87, 0.08, 8.72], [9.73, 2.03, 1.11], [2.25, 4.67, 8.78], [1.77, 2.78, 3.92], [8.8, 4.51, 8.49]]}}, "density": {"method": "The volume that VASP's r²SCAN gave after the learned potential's quench.", "known_error": "Against 31 measured amorphous metals it was 3% high on average, and its root-mean-square error in a change was 9%.", "g_per_cm3": 7.08}}